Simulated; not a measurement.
{"formula": "V2Ru5Ir", "space_group": "Cm", "property": "plasma frequency and Fermi velocity", "method": {"name": "r²SCAN", "program": "The DFT code and BoltzTraP2 26.3.1", "known_error": "In our tests on 28 metals, its plasma frequencies missed the measured ones by 13% in the median and were mostly too high, most of all in the magnets Fe and FeSn, at 1.7 and 2.6 times the measured."}, "notes": ["BoltzTraP2 interpolated the bands from 3914 irreducible k-points. The sums over the Fermi surface are at 300 K, without spin–orbit coupling. The plasma frequency is Drude's, unscreened. All electrons are taken to have one mean free path λ, which isn't calculated. Correlations that make electrons heavier are left out."], "values": {"plasma_frequency_eV": 4.65, "rms_fermi_velocity_1e5_m_per_s": 3.61, "resistivity_times_mean_free_path_1e-16_ohm_m2": 8.93, "lowest_plasma_frequency_eV": 4.39, "highest_plasma_frequency_eV": 4.92, "resistivity_times_mean_free_path_along_best_axis_1e-16_ohm_m2": 8.75, "resistivity_times_mean_free_path_along_worst_axis_1e-16_ohm_m2": 9.28}, "structure": {"cell": {"a": 8.565, "b": 5.431, "c": 6.294, "beta": 132.53}, "sites": [["V", "2a", 0, 0, 0], ["V", "2a", 0.4451, 0, 0.3632], ["Ru", "2a", 0.5156, 0, 0.0182], ["Ru", "4b", 0.1851, 0.2484, 0.8605], ["Ru", "4b", 0.2613, 0.2485, 0.5065], ["Ir", "2a", 0.9316, 0, 0.3491]], "relaxed_in": "r²SCAN", "starting_structure": "a calculated one from the Alexandria database"}, "ground_state": {"method": "r²SCAN", "program": "dft", "energy_above_hull_meV_per_atom": 17, "magnetic_order": "none"}, "notes_on_the_results": {"notes": ["The plasma frequency is 4.92 eV normal to the ab plane, 4.62 along b and 4.39 along a, with a root mean square of 4.65. On their own k-mesh, these sums have 0.85 states per eV and atom at the Fermi level.", "The resistivity times λ is 8.75 × 10⁻¹⁶ Ω m² at 8° from a, 8.79 at 8° from the normal to the ab plane and 9.28 along b, with a harmonic mean of 8.93."]}, "run_times": {"this_property": ["r²SCAN single point with band energies, 10 runs (8 atoms, 448 k-points): from 16 s (bands at 320 k-points) to 53 s (bands at 702 k-points) on 16 vCPUs (Intel Xeon), summing to 5.8 min.", "BoltzTraP2, band interpolation and Boltzmann transport, 3 runs (8 atoms): from 6 s (8 bands, 188 irreducible k-points) to 13 s (9 bands, 1,403 irreducible k-points) on 4 vCPUs (AMD EPYC), summing to 26 s.", "BoltzTraP2, band interpolation and Boltzmann transport (8 atoms, 9 bands, 3,914 irreducible k-points): 36 s on 32 vCPUs (AMD EPYC).", "Together these used 1.9 vCPU-hours."]}}